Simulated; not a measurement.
{"formula": "LiSrPaSe4", "space_group": "Imma", "property": "electric field gradients and quadrupole couplings", "method": {"name": "r²SCAN+rVV10", "program": "dft", "known_error": "In our tests on 74 crystals, 83 quadrupole couplings of various elements lay typically 10% from the measured ones, and within 25% four times in five, though small ones can be far off."}, "notes": ["The gradients are for atoms at rest. Vzz is the tensor's principal value of largest size. A coupling is the size of eQVzz/h, for the isotope's tabulated quadrupole moment Q (Stone, IAEA, INDC(NDS)-0833, 2021). A site's number counts its element's sites in the structure's order. The gradients are calculated with harder PAW data than usual, which can change the gradients at elements other than Pa by about a tenth.", "Spin–orbit coupling is left out, which can move the gradients at and beside Pa. In our tests it moved some heavy elements' by next to nothing, and Bi's in Bi₂Se₃ by over half.", "The remaining notes are on the crystal's structure and ground state.", "Few compounds of Pa have been made, so a missing competing phase is likelier than usual.", "The gap in r²SCAN+rVV10 is typically 20 to 30% too narrow, by our tests.", "With spin–orbit coupling a gap in r²SCAN+rVV10 is usually too narrow, so it needn't be nearer the real one than the gap without."], "caution": "Some of these results are doubtful; see the notes after them.", "structure": {"cell": {"a": 8.942, "b": 9.488, "c": 9.022}, "sites": [["Li", "4a", 0, 0, 0], ["Sr", "4e", 0, 0.25, 0.6574], ["Pa", "4c", 0.25, 0.25, 0.25], ["Se", "8h", 0, 0.0687, 0.292], ["Se", "8i", 0.1889, 0.25, 0.9598]], "relaxed_in": "r²SCAN+rVV10", "starting_structure": "a calculated one from the Alexandria database"}, "values": {"sites": {"Li": {"Vzz_1e21_V_per_m2": -0.061, "asymmetry": 0.86, "isotope": "7Li", "quadrupole_coupling_size_MHz": 0.059, "highest_NQR_line_MHz": 0.033}, "Sr": {"Vzz_1e21_V_per_m2": -4.3, "asymmetry": 0.55, "isotope": "87Sr", "quadrupole_coupling_size_MHz": 31.7, "highest_NQR_line_MHz": 5.15}, "Pa": {"Vzz_1e21_V_per_m2": 35.2, "asymmetry": 0.58, "Vzz_axis": "along b"}, "Se1": {"Vzz_1e21_V_per_m2": -2.91, "asymmetry": 0.38}, "Se2": {"Vzz_1e21_V_per_m2": 4.8, "asymmetry": 0.46}}}, "ground_state": {"method": "r²SCAN+rVV10", "program": "dft", "energy_above_hull_meV_per_atom": 44, "magnetic_order": "none"}, "notes_on_the_results": {"notes": ["Where the asymmetry is near 1, Vzz's sign and axis say little."]}, "run_times": {"this_property": ["r²SCAN+rVV10 single point with electric field gradients (14 atoms, 96 k-points, 800 eV cutoff): 68 s on 16 vCPUs (Intel Xeon)."]}}